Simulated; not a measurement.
{"material": "amorphous Ge₀.₈Ba₀.₂O₁.₈ on GaN", "family": "amorphous insulators on GaN and silicon carbide", "design": {"channel": "GaN", "host": "Ge", "guest": "Ba", "share": 0.2, "nitrogen": 0}, "what": "one cell of amorphous Ge₀.₈Ba₀.₂O₁.₈", "formula": "Ba8Ge32O72", "method": "Quenched from the melt with the learned potential PET-MAD, which also gave the vibrations, and relaxed with its cell in r²SCAN (our DFT code). The gap with vibrations is from one snapshot, so its difference from the gap at rest is noisy. A gap is at Γ. It passes over one filled level for every 20 anions, and up to as many empty ones that are spread over fewer than ten atoms. The optical permittivity is from r²SCAN in VASP.", "check_against_measurements": {"summary": "Barriers for holes were compared with 18 photoemission values from three groups, mostly of simple oxides on GaN. A change of insulator within one group's values was 0.63 eV off, against 1.03 eV for predicting no change, but among the metal oxides alone it was hardly better than predicting no change. Barriers for electrons failed the same check (1.6 eV off, no better than no change), and oxynitrides, the interface's own dipole and the other properties are unchecked.", "properties": {"barrier for holes": {"bar": "missed, with an error in a change of 0.63 eV, where 0.5 was allowed and predicting no change gives 1.03", "least_change_taken_as_resolved": "0.65 eV"}}, "failed": {"barrier for electrons": "an error in a change of 1.63 eV, against a bar of 0.50 and 1.60 for predicting no change"}}, "known_limit": "Against 12 measured cases on GaN and SiC, ten of this method's conduction edges were within about 0.8 eV, as often high as low. MgO's was about 3 eV too low, and that of an oxide of Al and Ti 1.5 eV too high. So a change in the barrier for electrons between insulators was no better than predicting none.", "caveats": ["By our own rule, a cell is partly crystallised if its cations' strongest Bragg peak is over half a perfect crystal's. Glassy ones have 0.15 to 0.4 of it, and some lie between.", "The hybrid's gaps of these glasses can miss those of real films by about 2 eV either way. Silica's is 9.9 eV against a measured 8.9 (Afanas'ev and Stesmans, 2000), and MgO's barriers on GaN are 2.3 eV for holes and 0.1 for electrons, against a measured 1.2 and 2.8 (Supardan and colleagues, 2019)."], "quench_ps": 14.4, "partly_crystallised": false, "density_g_cm3": 4.024, "optical_permittivity_zz": 2.697, "gap_ev": {"r2scan": 3.307, "hse06": 4.438, "dielectric_dependent_pbe0": 6.414, "dielectric_dependent_pbe0_with_vibrations": 6.089}, "cations": {"Ba": {"anions_around": 6.0, "median_bond_angstrom": 2.782}, "Ge": {"anions_around": 4.156, "median_bond_angstrom": 1.771}}, "largest_force_left_ev_angstrom": 0.041, "structure_from_learned_potential": {"lattice_angstrom": [[12.33, 0.0, 0.0], [0.0, 12.33, 0.0], [0.0, 0.0, 12.33]], "sites_fractional": [["O", 0.1752, 0.2253, 0.4489], ["O", 0.1097, 0.6721, 0.8008], ["O", 0.8095, 0.0777, 0.8694], ["O", 0.0607, 0.2112, 0.2407], ["Ge", 0.4271, 0.2654, 0.6382], ["Ge", 0.7129, 0.2068, 0.1621], ["Ba", 0.5703, 0.7228, 0.5482], ["Ge", 0.663, 0.4654, 0.1585], ["O", 0.3473, 0.5242, 0.3334], ["O", 0.7815, 0.7589, 0.4824], ["O", 0.0295, 0.0574, 0.813], ["Ge", 0.9738, 0.4493, 0.6786], ["O", 0.3752, 0.9465, 0.2515], ["O", 0.9215, 0.8722, 0.915], ["O", 0.0052, 0.6684, 0.974], ["Ge", 0.2233, 0.1465, 0.5535], ["Ba", 0.9576, 0.6276, 0.1764], ["O", 0.3652, 0.6911, 0.1385], ["O", 0.9466, 0.3748, 0.3507], ["Ge", 0.3991, 0.2867, 0.8848], ["O", 0.0149, 0.1521, 0.0215], ["Ge", 0.0157, 0.9458, 0.315], ["O", 0.3229, 0.0598, 0.4961], ["Ge", 0.8285, 0.4583, 0.3613], ["O", 0.7909, 0.7826, 0.1022], ["O", 0.4768, 0.7058, 0.3626], ["Ge", 0.2429, 0.5089, 0.2346], ["O", 0.7085, 0.4954, 0.0277], ["O", 0.2778, 0.3518, 0.9259], ["O", 0.7459, 0.1355, 0.4819], ["O", 0.2599, 0.0246, 0.7549], ["O", 0.1938, 0.5525, 0.974], ["O", 0.9564, 0.8103, 0.303], ["Ge", 0.9678, 0.1436, 0.149], ["O", 0.8817, 0.5866, 0.3962], ["O", 0.6708, 0.1703, 0.03], ["O", 0.0997, 0.8688, 0.6929], ["O", 0.4466, 0.333, 0.7608], ["O", 0.954, 0.0149, 0.2071], ["Ge", 0.6971, 0.5712, 0.9098], ["Ge", 0.4621, 0.6285, 0.843], ["Ge", 0.5851, 0.3818, 0.4773], ["O", 0.5848, 0.8857, 0.1458], ["Ge", 0.1467, 0.6813, 0.9378], ["O", 0.852, 0.2269, 0.1723], ["O", 0.8101, 0.6653, 0.9109], ["O", 0.077, 0.3588, 0.673], ["O", 0.2847, 0.2405, 0.6436], ["Ge", 0.3458, 0.7715, 0.0303], ["O", 0.9254, 0.9674, 0.4303], ["Ge", 0.9704, 0.8253, 0.659], ["Ge", 0.8034, 0.8033, 0.96], ["Ge", 0.9675, 0.6434, 0.8342], ["O", 0.4929, 0.1393, 0.6315], ["O", 0.9852, 0.5536, 0.5838], ["O", 0.7814, 0.5001, 0.2324], ["O", 0.1512, 0.9581, 0.3249], ["Ge", 0.908, 0.9861, 0.8265], ["Ba", 0.9274, 0.1945, 0.5107], ["O", 0.6432, 0.3289, 0.1829], ["Ge", 0.0447, 0.3543, 0.2443], ["Ge", 0.7095, 0.028, 0.9594], ["O", 0.6999, 0.8848, 0.9121], ["Ba", 0.2801, 0.7796, 0.3194], ["O", 0.3994, 0.9037, 0.0272], ["O", 0.7422, 0.3912, 0.4458], ["O", 0.3749, 0.7314, 0.8935], ["Ge", 0.723, 0.8944, 0.1697], ["O", 0.6684, 0.1145, 0.2584], ["O", 0.905, 0.7214, 0.734], ["O", 0.7061, 0.4834, 0.8014], ["Ge", 0.8478, 0.8483, 0.3953], ["Ge", 0.4603, 0.0328, 0.5373], ["O", 0.4694, 0.1002, 0.121], ["O", 0.7404, 0.8871, 0.3084], ["Ba", 0.43, 0.9407, 0.8058], ["O", 0.4676, 0.6311, 0.7069], ["O", 0.5751, 0.0477, 0.9164], ["O", 0.5891, 0.66, 0.9052], ["Ge", 0.1298, 0.0056, 0.7236], ["Ba", 0.0588, 0.3157, 0.9223], ["Ge", 0.7344, 0.461, 0.6635], ["Ba", 0.2219, 0.4184, 0.5167], ["Ge", 0.5174, 0.1553, 0.9971], ["Ge", 0.8784, 0.644, 0.5295], ["O", 0.6221, 0.3918, 0.617], ["O", 0.8851, 0.9369, 0.6917], ["O", 0.1054, 0.0823, 0.6026], ["O", 0.1582, 0.6182, 0.234], ["Ge", 0.4625, 0.9579, 0.1461], ["O", 0.7721, 0.0006, 0.0876], ["O", 0.5486, 0.5391, 0.1954], ["Ge", 0.4834, 0.5749, 0.3187], ["O", 0.5013, 0.2999, 0.9856], ["O", 0.4386, 0.3566, 0.531], ["O", 0.4782, 0.9099, 0.5972], ["O", 0.171, 0.3997, 0.3005], ["Ba", 0.2767, 0.1288, 0.2827], ["O", 0.2021, 0.7904, 0.0047], ["O", 0.5328, 0.0484, 0.4169], ["O", 0.3121, 0.4413, 0.129], ["O", 0.8504, 0.3773, 0.6573], ["Ge", 0.6391, 0.1426, 0.3971], ["O", 0.4255, 0.5127, 0.922], ["O", 0.3952, 0.1461, 0.9051], ["Ge", 0.3101, 0.4764, 0.9932], ["O", 0.0227, 0.4175, 0.1234], ["O", 0.5591, 0.5118, 0.424], ["O", 0.7609, 0.588, 0.6012], ["O", 0.5684, 0.2676, 0.3951], ["O", 0.9522, 0.5028, 0.8134], ["O", 0.9746, 0.7596, 0.5334]]}, "structure_after_r2scan": {"lattice_angstrom": [[12.337, -0.051, 0.453], [-0.051, 12.223, -0.083], [0.453, -0.083, 12.537]], "sites_fractional": [["O", 0.1637, 0.2199, 0.4464], ["O", 0.1194, 0.6729, 0.8048], ["O", 0.8265, 0.0724, 0.8739], ["O", 0.0572, 0.2094, 0.2321], ["Ge", 0.4122, 0.2668, 0.6344], ["Ge", 0.7092, 0.2043, 0.1611], ["Ba", 0.5711, 0.7297, 0.5436], ["Ge", 0.6714, 0.4643, 0.1632], ["O", 0.3515, 0.5125, 0.3329], ["O", 0.781, 0.764, 0.4778], ["O", 0.0561, 0.0289, 0.8259], ["Ge", 0.9629, 0.4497, 0.6695], ["O", 0.3741, 0.9556, 0.2594], ["O", 0.9272, 0.8608, 0.9183], ["O", 0.0033, 0.6541, 0.9741], ["Ge", 0.2148, 0.146, 0.5472], ["Ba", 0.9675, 0.6307, 0.1818], ["O", 0.3552, 0.7033, 0.1532], ["O", 0.948, 0.3741, 0.3521], ["Ge", 0.3984, 0.2761, 0.8858], ["O", 0.0138, 0.1663, 0.0133], ["Ge", 0.0112, 0.9519, 0.2998], ["O", 0.3192, 0.0621, 0.4866], ["Ge", 0.8286, 0.4561, 0.3609], ["O", 0.784, 0.779, 0.1039], ["O", 0.4673, 0.7045, 0.371], ["Ge", 0.25, 0.5104, 0.2383], ["O", 0.723, 0.4881, 0.0309], ["O", 0.2791, 0.3427, 0.9408], ["O", 0.7466, 0.1361, 0.4706], ["O", 0.2767, 0.0181, 0.7286], ["O", 0.1929, 0.5455, 0.972], ["O", 0.9513, 0.8148, 0.2934], ["Ge", 0.9665, 0.147, 0.1406], ["O", 0.8793, 0.5875, 0.3932], ["O", 0.6736, 0.1687, 0.0302], ["O", 0.1172, 0.8581, 0.6681], ["O", 0.4274, 0.3259, 0.7591], ["O", 0.959, 0.0129, 0.189], ["Ge", 0.6985, 0.5671, 0.9209], ["Ge", 0.4772, 0.6371, 0.8595], ["Ge", 0.5826, 0.3868, 0.4826], ["O", 0.5797, 0.8861, 0.1442], ["Ge", 0.1468, 0.6758, 0.9398], ["O", 0.8475, 0.2264, 0.1717], ["O", 0.8113, 0.6623, 0.909], ["O", 0.0615, 0.3542, 0.6527], ["O", 0.2702, 0.2454, 0.6322], ["Ge", 0.3358, 0.7751, 0.0432], ["O", 0.9156, 0.9763, 0.4152], ["Ge", 0.9828, 0.8202, 0.6545], ["Ge", 0.803, 0.7985, 0.9643], ["Ge", 0.9731, 0.6426, 0.8349], ["O", 0.4804, 0.1419, 0.6241], ["O", 0.9782, 0.5523, 0.5736], ["O", 0.7884, 0.4934, 0.2333], ["O", 0.1451, 0.9634, 0.3141], ["Ge", 0.9247, 0.9762, 0.8331], ["Ba", 0.9242, 0.1903, 0.5172], ["O", 0.6388, 0.328, 0.1835], ["Ge", 0.0491, 0.3538, 0.2438], ["Ge", 0.7158, 0.0267, 0.96], ["O", 0.7058, 0.8816, 0.9159], ["Ba", 0.2779, 0.7895, 0.337], ["O", 0.3917, 0.9085, 0.0359], ["O", 0.7381, 0.3934, 0.4491], ["O", 0.3759, 0.7303, 0.9101], ["Ge", 0.716, 0.895, 0.1696], ["O", 0.6598, 0.1129, 0.2573], ["O", 0.9196, 0.7178, 0.7349], ["O", 0.6941, 0.4891, 0.8058], ["Ge", 0.8387, 0.8553, 0.3856], ["Ge", 0.4486, 0.0307, 0.5362], ["O", 0.4703, 0.1032, 0.1177], ["O", 0.7314, 0.8866, 0.3053], ["Ba", 0.4348, 0.9358, 0.8063], ["O", 0.5057, 0.6672, 0.7302], ["O", 0.5864, 0.0477, 0.9106], ["O", 0.5878, 0.6526, 0.9424], ["Ge", 0.1451, 0.993, 0.7146], ["Ba", 0.055, 0.3397, 0.9294], ["Ge", 0.7232, 0.4719, 0.6668], ["Ba", 0.2126, 0.4186, 0.5067], ["Ge", 0.5226, 0.1536, 0.9924], ["Ge", 0.8764, 0.6467, 0.5242], ["O", 0.61, 0.4092, 0.6203], ["O", 0.9033, 0.9348, 0.6987], ["O", 0.1025, 0.0776, 0.6095], ["O", 0.1594, 0.6143, 0.2571], ["Ge", 0.4592, 0.9608, 0.1479], ["O", 0.771, 0.9998, 0.0864], ["O", 0.5608, 0.547, 0.2013], ["Ge", 0.4846, 0.5738, 0.3244], ["O", 0.5074, 0.2966, 0.9698], ["O", 0.4333, 0.3665, 0.537], ["O", 0.4641, 0.9084, 0.5966], ["O", 0.1785, 0.3894, 0.2911], ["Ba", 0.2692, 0.1361, 0.2737], ["O", 0.1929, 0.7822, 0.0172], ["O", 0.5376, 0.0391, 0.4224], ["O", 0.3252, 0.4579, 0.1247], ["O", 0.8359, 0.3834, 0.6575], ["Ge", 0.6376, 0.1411, 0.3978], ["O", 0.423, 0.5093, 0.9047], ["O", 0.398, 0.1358, 0.9108], ["Ge", 0.3122, 0.4755, 0.9902], ["O", 0.0304, 0.422, 0.129], ["O", 0.5604, 0.5144, 0.4232], ["O", 0.7574, 0.5988, 0.6047], ["O", 0.5669, 0.2667, 0.4064], ["O", 0.9548, 0.5024, 0.8053], ["O", 0.9727, 0.7607, 0.5289]]}, "run_times": ["r²SCAN and HSE06 on the channel's crystal in our DFT code (4 atoms): 11 s on 16 vCPUs (Intel Xeon).", "melt, quench and vibrations of the glass with PET-MAD, 6 runs (112 atoms): 1,061 to 2,265 s each on 4 vCPUs (AMD EPYC, Intel Xeon).", "r²SCAN relaxation of the glass in our DFT code, 6 runs (112 atoms): 229 to 1,703 s each on 16 vCPUs (Intel Xeon).", "levels of the glass in our DFT code, once with HSE06 and twice with dielectric-dependent PBE0, 6 runs (112 atoms): 592 to 1,079 s each on 16 vCPUs (Intel Xeon).", "melt and quench of the insulator on the channel with PET-MAD, 10 runs (289 atoms): 813 to 1,792 s each on 16 vCPUs (AMD EPYC, Intel Xeon).", "r²SCAN relaxation of the stack in our DFT code, 10 runs (379 atoms): 456 to 1,455 s each on 16 vCPUs (Intel Xeon)."]}